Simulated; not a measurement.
{"formula": "SrMg6Cu6", "space_group": "Immm", "property": "Bader charges", "method": {"name": "r²SCAN, with Bader's analysis of the density", "program": "our DFT code", "known_error": "In our tests on over 100 crystals, our DFT code's and VASP's mean charges of an element differed by 0.01 e in the median, and by about 0.3 e at most, in perchlorates, where our DFT code's match a calculation with all the electrons."}, "notes": ["Sites are numbered by element in the order of the structure's list, and are given only where an element's atoms differ by 0.05 e or more.", "A Bader charge is not an oxidation state: in a salt it's usually smaller, and in an alloy it also counts how the atoms share the space.", "Our own script averages the atoms' charges, and gives any maximum of the density on a bond between two like atoms of a non-metal or metalloid to those atoms.", "Electrons between the atoms, as in an electride, count as an atom's unless the density has a maximum there."], "values": {"mean_charges_e": {"Sr": 1.2, "Mg": 1.34, "Cu": -1.54}, "charges_of_unlike_sites_e": {"Mg1": 1.29, "Mg2": 1.36, "Mg3": 1.38, "Cu1": -1.45, "Cu2": -1.59}, "mean_basin_volumes_Å3": {"Sr": 19.0, "Mg": 8.1, "Cu": 26.0}}, "structure": {"cell": {"a": 5.198, "b": 9.242, "c": 9.312}, "sites": [["Sr", "2a", 0, 0, 0], ["Mg", "4g", 0, 0.3404, 0], ["Mg", "4i", 0, 0, 0.3503], ["Mg", "4j", 0.5, 0, 0.1975], ["Cu", "4h", 0, 0.2672, 0.5], ["Cu", "8k", 0.25, 0.25, 0.25]], "relaxed_in": "r²SCAN", "starting_structure": "a calculated one from the Alexandria database"}, "ground_state": {"method": "r²SCAN", "program": "our DFT code", "energy_above_hull_meV_per_atom": 74, "magnetic_order": "none"}, "run_times": {"this_property": ["Our DFT code, r²SCAN single point with Bader charges (13 atoms, 384 k-points): 8 s on 16 vCPUs (AMD EPYC)."]}}